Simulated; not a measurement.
{"formula": "Sb2S3", "space_group": "Pnma", "property": "the gap in a hybrid whose share of exact exchange follows the crystal's screening", "method": {"name": "a dielectric-dependent hybrid, starting from the crystal as relaxed in r²SCAN+rVV10", "program": "dft", "run_in": "DD-r²SCANH with spin–orbit coupling", "in_general": "DD-r²SCANH is r²SCAN with a share 1/ε∞ of exact exchange at every range. Elements beyond Ni bring spin–orbit coupling, except beside some lanthanides. Zero-point motion, narrowing wide gaps by up to 1 eV, is omitted. Allowing for both, over 39 solids (Riemelmoser et al., 2026, Nat. Commun. 17, 8323) its mean error was 0.1 eV for gaps under 4.5 eV and 0.4 above. HSE06 rivals it only below 2 eV. The DFT code gives the permittivity and the levels, and our own scripts find the band edges among them.", "caveats": ["This hybrid has no fitted number, but its authors chose r²SCAN as its base by agreement with measured band gaps, and this crystal may have been among those compared."]}, "caution": "Some of these results are doubtful; see the notes after them.", "values": {"band_gap_by_DD-r²SCANH_in_eV": 1.8, "excess_of_the_least_direct_gap_over_the_band_gap_by_DD-r²SCANH_in_eV": 0.1, "electronic_permittivity_by_r²SCAN": 11.16}, "structure": {"cell": {"a": 11.479, "b": 3.842, "c": 11.214}, "sites": [["Sb", "4c", 0.0289, 0.25, 0.1732], ["Sb", "4c", 0.3526, 0.25, 0.965], ["S", "4c", 0.0496, 0.25, 0.6223], ["S", "4c", 0.2046, 0.25, 0.3091], ["S", "4c", 0.376, 0.25, 0.5608]], "relaxed_in": "r²SCAN+rVV10", "starting_structure": "a measured one from the Crystallography Open Database"}, "notes_on_the_results": {"notes": ["The DFT code calculated the crystal as relaxed in r²SCAN+rVV10, with no atom moved, in the dielectric-dependent hybrid DD-r²SCANH, which here is r²SCAN with 9.0% exact exchange at every range.", "That share is the inverse of the electronic permittivity, which by perturbation theory in r²SCAN is 11.2, the mean of the principal values 7.7, 12.1 and 13.6. One share is a rough description of screening that differs so much by direction.", "Band gap in DD-r²SCANH, with spin–orbit coupling: 1.80 eV, indirect, from Γ to a point near k = (0, 0, 0.36). At their nearest, the two edges' k-points lie 0.20 Å⁻¹ apart. The least direct gap is 1.90 eV, at Γ. Without the coupling the band gap is 1.87 eV. The change that the coupling makes was found on a coarser k-mesh. Here k is in the reciprocal axes of the conventional cell."]}, "run_times": {"this_calculation": ["r²SCAN DFPT permittivity and Born charges with their ground state (20 atoms, 32 k-points, 160-point k-mesh for the field's response in a reduced basis): 21 min on 16 vCPUs (Intel Xeon).", "r²SCAN-based global hybrid single point with band energies (20 atoms, 32 k-points, bands at 1 k-point): 4.7 min on 32 vCPUs (Intel Xeon).", "r²SCAN-based global hybrid single point with band energies (20 atoms, 6 k-points, bands at 5 k-points): 89 s on 16 vCPUs (Intel Xeon).", "r²SCAN+SOC single point with band energies (20 atoms, 12 k-points, with a search for the band edges over many further k-points): 24 min on 16 vCPUs (Intel Xeon).", "r²SCAN-based global hybrid+SOC single point with band energies (20 atoms, 6 k-points, bands at 2 k-points): 8.5 min on 32 vCPUs (Intel Xeon).", "Together these used 19 vCPU-hours."]}}